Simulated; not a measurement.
{"material": "Pm-3m TiRe(100) on P6₃/mmc AuSn(10-11)", "family": "joints between two conductors", "design": {"substrate": "AuSn", "film": "TiRe", "fit": 1}, "method": "One abrupt interface between two stoichiometric slabs in vacuum, at 0 K, with the film strained to the substrate. Each crystal was relaxed beforehand in r²SCAN+rVV10 in VASP. The learned potential PET-MAD ranked its faces and endings, and with D3 chose the arrangement, and but for a ferromagnet set the film's thinning and inner displacements and each slab's far face, which DFT holds as they are. r²SCAN+rVV10 in our DFT code (PAW, 480 eV, dipole correction) relaxed up to 6 Å on each side of the interface, and the same atoms of each slab alone, for up to three pairs of endings. The values are those of the pair with the highest work of separation less what its two cuts cost in the potential.", "check_against_measurements": {"summary": "The works were compared with published values for 30 pairs. The 6 pairs of solid elements, whose values rest on estimated surface energies, were 0.27 J/m² off (root mean square), but the 24 of a metal on a carbide, nitride or boride, mostly measured as liquid drops and then raised by 28% (the median by which the solid metals' calculated surface energies exceed their liquids' measured surface tensions), were 1.3 J/m² too high on average, and their differences hardly beat predicting none (1.15 against 1.26 J/m²). The work functions of 41 faces, nearly all of elements, were 0.31 eV off, and 0.11 eV too low on average. Works between other compounds, and the distance, are unchecked. About a fifth of the library was added after this comparison: most of its magnets, ordered alloys and semimetals, every crystal of over 24 atoms, and those with Pr, Nd or a noble gas.", "properties": {"work of separation": {"bar": "missed, with an error in a change of 1.18 J/m², against a bar of 0.45 and 1.44 for predicting no change", "least_change_taken_as_resolved": "1.45 J/m²"}, "contact potential": {"bar": "missed, with an error in a change of 0.41 eV, against a bar of 0.30 and 0.82 for predicting no change", "least_change_taken_as_resolved": "0.45 eV"}}}, "known_limit": "Where a line on other endings gives only their values, their warnings weren't printed. Such an ending may have a field, charge in its bands, next to no gap or rearranged atoms, as about half of those in a test of junctions did.", "warnings": ["Nothing tests whether the two crystals would react, or whether this interface could be grown. Other faces, endings or oxygen contents can give very different values."], "substrate": {"formula": "AuSn", "space_group": "P6_3/mmc", "lattice_lengths_A": [4.334, 4.334, 5.586], "face": "(10-11)", "cells_in_the_ending": 1, "outer_planes_before_relaxing": "AuSn, Sn at 0.5 Å, Au at 1.8 Å", "bare_work_function_eV": 4.4}, "film": {"formula": "TiRe", "space_group": "Pm-3m", "lattice_lengths_A": [3.097, 3.097, 3.097], "face": "(100)", "cells_in_the_ending": 1, "outer_planes_before_relaxing": "Re, Ti at 1.5 Å", "bare_work_function_eV": 4.75}, "fit": "3 cells of TiRe(100) on 1 of AuSn(10-11), with [011] along [1-210], in 29.2 Å² and 40 atoms; the film is strained by +2.4% and −1.0% in the plane and −0.6% along its normal", "values": {"work_of_separation_J_per_m2": 3.71, "shortest_distance_across_A": 2.72, "contact_potential_eV": 0.35}, "standard_errors": {}, "definitions": {"work_of_separation_J_per_m2": "The energy to part the interface into two relaxed slabs, with the film still strained.", "shortest_distance_across_A": "The shortest distance between an atom of the substrate and one of the film.", "contact_potential_eV": "The film's work function less the substrate's, on the bare faces that join."}, "search": ["the learned potential PET-MAD, with D3's dispersion, relaxed 32 placings of 4 pairs of endings, and has a work of separation of 3.97 J/m² for this one", "AuSn ends, before relaxing and in one cell of its face, in AuSn, Sn at 0.5 Å, Au at 1.8 Å", "TiRe ends, before relaxing and in one cell of its face, in Re, Ti at 1.5 Å"], "other_endings": ["in the same DFT with AuSn ending in Au, AuSn at 1.4 Å, Sn at 1.8 Å, which ranks 0.60 J/m² behind: contact potential +0.10 eV and work of separation 3.11 J/m²", "in the same DFT with TiRe ending in Ti, Re at 1.5 Å, which ranks 0.85 J/m² behind: contact potential −0.97 eV and work of separation 3.08 J/m²"], "bonding": "shortest distance across 2.72 Å (Re–Sn, the film's atom first); contacts within 1.17 times their covalent radii and 0.7 Å of both atoms' shortest: Re–Sn 27.4 per nm² at 2.72–2.98 Å, Re–Au 13.7 per nm² at 2.77–2.98 Å, Ti–Sn 6.9 per nm² at 3.13–3.29 Å, Ti–Au 3.4 per nm² at 3.31 Å", "structure": {"cell_A": [[4.334, 0.0, 0.0], [-2.167, 6.73, 0.0], [0.0, 0.0, 35.84]], "symbols": "Au Sn Au Sn Au Sn Au Sn Au Sn Au Sn Au Sn Au Sn Ti Re Ti Re Ti Re Ti Re Ti Re Ti Re Ti Re Ti Re Ti Re Ti Re Ti Re Ti Re", "substrate_atoms": 16, "positions_from_the_learned_potential_A": [[-0.0, 5.43, 6.56], [2.17, 1.19, 7.35], [0.0, 2.87, 7.67], [2.17, 4.66, 8.0], [-0.0, 0.54, 9.26], [0.0, 3.05, 10.58], [2.17, 4.89, 10.8], [2.17, 0.02, 11.03], [2.17, 2.54, 12.36], [2.17, 5.19, 13.56], [2.18, 0.3, 14.04], [0.01, 2.07, 14.1], [0.0, 4.56, 15.26], [2.17, 0.34, 16.9], [0.01, 2.33, 16.93], [2.17, 4.6, 17.04], [2.18, 4.66, 29.28], [0.01, 4.66, 27.93], [2.18, 4.66, 26.29], [0.01, 4.66, 24.78], [2.18, 4.66, 23.25], [0.01, 4.67, 21.72], [2.17, 4.68, 20.17], [0.0, 4.68, 18.67], [0.01, 2.42, 29.28], [2.17, 2.42, 27.93], [0.01, 2.42, 26.29], [2.18, 2.42, 24.78], [0.01, 2.42, 23.25], [2.17, 2.42, 21.7], [0.0, 2.43, 20.17], [2.17, 2.43, 18.76], [2.18, 0.18, 29.28], [0.01, 0.17, 27.93], [2.18, 0.18, 26.29], [0.01, 0.17, 24.78], [2.18, 0.18, 23.24], [0.01, 0.17, 21.71], [2.17, 0.17, 20.16], [0.01, 0.2, 18.65]], "relaxed_positions_A": [[-0.0, 5.43, 6.56], [2.17, 1.19, 7.35], [0.0, 2.87, 7.67], [2.17, 4.66, 8.0], [-0.0, 0.54, 9.26], [0.0, 3.05, 10.58], [2.17, 4.89, 10.8], [2.17, 0.02, 11.03], [2.17, 2.54, 12.36], [2.15, 5.2, 13.56], [2.15, 0.28, 14.02], [-0.01, 2.05, 14.1], [-0.01, 4.56, 15.28], [2.16, 0.32, 16.93], [-0.01, 2.33, 16.92], [2.17, 4.54, 17.1], [2.17, 4.67, 29.33], [-0.0, 4.66, 27.99], [2.17, 4.67, 26.35], [-0.0, 4.66, 24.83], [2.17, 4.66, 23.29], [-0.0, 4.67, 21.76], [2.17, 4.66, 20.23], [0.0, 4.69, 18.74], [-0.0, 2.42, 29.33], [2.16, 2.42, 27.99], [0.0, 2.42, 26.35], [2.17, 2.42, 24.83], [-0.0, 2.42, 23.29], [2.16, 2.41, 21.75], [-0.0, 2.42, 20.23], [2.16, 2.38, 18.8], [2.17, 0.18, 29.33], [-0.0, 0.18, 27.99], [2.17, 0.18, 26.35], [-0.0, 0.18, 24.83], [2.17, 0.18, 23.29], [-0.0, 0.17, 21.76], [2.16, 0.17, 20.22], [-0.0, 0.21, 18.71]], "largest_force_eV_per_A": 0.052}, "run_times": ["structure search with the learned potential PET-MAD and D3 (40 atoms): 106 s on 16 vCPUs (AMD EPYC).", "r²SCAN+rVV10 relaxation of a slab in our DFT code, 7 runs (16 to 40 atoms): 22 to 142 s each on 16 vCPUs (AMD EPYC).", "r²SCAN+rVV10 single point of a slab in our DFT code, 7 runs (16 to 40 atoms): 15 to 125 s each on 16 vCPUs (AMD EPYC, Intel Xeon)."]}